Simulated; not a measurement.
{"formula": "Ba3Bi2ZnO9", "space_group": "P-3m1", "property": "phonon spectrum", "method": {"name": "harmonic phonons by finite displacements in r²SCAN", "program": "Our DFT code for the forces and phonopy 4.13 for the interpolation, with our own scripts for the force constants and sums", "known_error": "In our tests of r²SCAN, 11 of 136 crystals with a measured structure had an imaginary mode, and in 7 crystals whose lowest mode was at 20i to 73i cm⁻¹, VASP's lay within 9 cm⁻¹ of it."}, "notes": ["The force constants are from frozen waves at 4 distinct wavevectors, on a superlattice that is at least 11 Å across.", "The electrons are smeared by 0.15 eV, which weakens any anomaly that comes from the Fermi surface.", "The zone's boundary is listed only where a wave doubles the cell.", "In a metal an imaginary mode can depend on the functional: in our test on a compound without moments, one of about 70i cm⁻¹ in r²SCAN was a real 75 in PBEsol.", "The k-points can move a metal's low modes far: in our tests a denser mesh raised one by half in one metal, and made a large imaginary one real in another.", "The dispersion's lines are in the reciprocal axes of the conventional cell, and run from Γ up to the wave that doubles the primitive cell. A point with * is interpolated, which is least sure for the lowest branches, and can make a real mode imaginary.", "A negative frequency is an imaginary one.", "The vibrations are calculated without spin–orbit coupling, which can shift them with such heavy atoms."], "caution": "Some of these results are doubtful; see the notes after them.", "structure": {"cell": {"a": 5.933, "c": 7.294}, "sites": [["Ba", "1a", 0, 0, 0], ["Ba", "2d", "1/3", "2/3", 0.3424], ["Bi", "2d", "1/3", "2/3", 0.8221], ["Zn", "1b", 0, 0, 0.5], ["O", "3e", 0.5, 0, 0], ["O", "6i", 0.1652, 0.8348, 0.6676]], "relaxed_in": "r²SCAN", "starting_structure": "a calculated one, made by putting other elements into a structure from the Materials Project or the Crystallography Open Database and relaxing it with the learned potential PET-OMat"}, "values": {"has_imaginary_modes": true, "most_imaginary_frequency_cm-1": -79, "most_imaginary_at": "A", "highest_frequency_cm-1": 629, "optical_frequencies_at_gamma_cm-1": [48, 59, 59, 79, 85, 87, 87, 94, 94, 96, 105, 105, 113, 113, 113, 169, 169, 173, 180, 180, 184, 184, 197, 197, 198, 198, 209, 280, 280, 287, 287, 318, 332, 462, 462, 476, 476, 544, 550, 550, 618, 622], "frequencies_at_zone_boundary_cm-1": {"A": [-79, -79, -70, 47, 47, 65, 65, 82, 100, 100, 103, 105, 117, 117, 117, 125, 125, 135, 144, 165, 165, 167, 172, 172, 198, 215, 215, 219, 219, 246, 246, 284, 299, 300, 300, 338, 420, 420, 508, 508, 542, 542, 581, 587, 627], "M": [-10, 67, 68, 74, 82, 85, 87, 88, 90, 102, 105, 120, 129, 131, 137, 138, 139, 140, 152, 166, 169, 179, 189, 190, 193, 222, 230, 231, 236, 249, 252, 260, 262, 331, 337, 353, 425, 502, 511, 515, 547, 563, 603, 605, 626], "L": [62, 71, 73, 81, 82, 85, 86, 90, 91, 103, 110, 111, 114, 130, 134, 136, 137, 154, 157, 164, 179, 184, 185, 186, 205, 215, 216, 220, 225, 259, 260, 262, 272, 335, 339, 340, 462, 484, 504, 541, 556, 561, 584, 614, 625]}, "dispersion_cm-1": {"(ζ, 0, 0)": {"ζ = 0": [0, 0, 0, 48, 59, 59, 79, 85, 87, 87, 94, 94, 96, 105, 105, 113, 113, 113, 169, 169, 173, 180, 180, 184, 184, 197, 197, 198, 198, 209, 280, 280, 287, 287, 318, 332, 462, 462, 476, 476, 544, 550, 550, 618, 622], "ζ = 1/4*": [29, 45, 47, 75, 80, 84, 87, 88, 90, 94, 96, 108, 108, 115, 120, 122, 135, 137, 153, 163, 169, 175, 185, 188, 191, 201, 206, 215, 220, 260, 266, 272, 280, 280, 335, 343, 439, 469, 498, 517, 543, 549, 570, 620, 623], "ζ = 1/2": [-10, 67, 68, 74, 82, 85, 87, 88, 90, 102, 105, 120, 129, 131, 137, 138, 139, 140, 152, 166, 169, 179, 189, 190, 193, 222, 230, 231, 236, 249, 252, 260, 262, 331, 337, 353, 425, 502, 511, 515, 547, 563, 603, 605, 626]}, "(ζ, ζ, 0)": {"ζ = 0": [0, 0, 0, 48, 59, 59, 79, 85, 87, 87, 94, 94, 96, 105, 105, 113, 113, 113, 169, 169, 173, 180, 180, 184, 184, 197, 197, 198, 198, 209, 280, 280, 287, 287, 318, 332, 462, 462, 476, 476, 544, 550, 550, 618, 622], "ζ = 1/3*": [68, 72, 72, 74, 83, 83, 94, 95, 95, 97, 105, 105, 116, 116, 117, 151, 151, 152, 164, 169, 169, 202, 203, 203, 210, 222, 222, 226, 233, 233, 252, 252, 253, 344, 344, 347, 457, 480, 480, 549, 549, 563, 605, 605, 627], "ζ = 1/2": [-10, 67, 68, 74, 82, 85, 87, 88, 90, 102, 105, 120, 129, 131, 137, 138, 139, 140, 152, 166, 169, 179, 189, 190, 193, 222, 230, 231, 236, 249, 252, 260, 262, 331, 337, 353, 425, 502, 511, 515, 547, 563, 603, 605, 626]}, "(0, 0, ζ)": {"ζ = 0": [0, 0, 0, 48, 59, 59, 79, 85, 87, 87, 94, 94, 96, 105, 105, 113, 113, 113, 169, 169, 173, 180, 180, 184, 184, 197, 197, 198, 198, 209, 280, 280, 287, 287, 318, 332, 462, 462, 476, 476, 544, 550, 550, 618, 622], "ζ = 1/4*": [-50, -45, -45, 30, 30, 59, 77, 77, 85, 98, 98, 100, 115, 115, 118, 120, 120, 120, 161, 168, 168, 176, 176, 178, 193, 198, 198, 213, 213, 242, 263, 263, 296, 296, 304, 342, 435, 435, 498, 498, 547, 547, 555, 608, 625], "ζ = 1/2": [-79, -79, -70, 47, 47, 65, 65, 82, 100, 100, 103, 105, 117, 117, 117, 125, 125, 135, 144, 165, 165, 167, 172, 172, 198, 215, 215, 219, 219, 246, 246, 284, 299, 300, 300, 338, 420, 420, 508, 508, 542, 542, 581, 587, 627]}}, "density_of_states": {"bin_width_cm-1": 40, "percent_of_modes": [1, 9, 20, 11, 13, 10, 7, 3, 5, 0, 1, 3, 4, 6, 3, 5], "percent_imaginary": 0.9}, "mean_frequency_cm-1": null, "zero_point_energy_meV_per_atom": null, "vibrational_entropy_J_per_K_mol_atoms": null, "isochoric_heat_capacity_J_per_K_mol_atoms": null}, "ground_state": {"method": "r²SCAN", "program": "our DFT code", "energy_above_hull_meV_per_atom": 0, "magnetic_order": "none"}, "notes_on_the_results": {"notes": ["The imaginary modes weren't calculated again with more k-points, although too few can make one where the bands are steep.", "There are imaginary modes at 2 of the 4 wavevectors that were calculated. The lowest calculated mode is 79i cm⁻¹ at A. It has 100% of its kinetic energy on O. O moves furthest. So the crystal, as calculated, would distort at 0 K, unless zero-point motion prevents it. Heat can make such a structure stable, which harmonic phonons can't show.", "The sums over the modes don't count as values, since they need every mode to be real. With every imaginary mode, which is 0.9% of all, taken as a real one of the same size, the sums over the zone give a mean frequency of 240 cm⁻¹, a zero-point energy of 44.6 meV per atom, and at 298 K an entropy of 29.3 and a heat capacity of 21.7 J/(K·mol of atoms). The lowest gap in the spectrum runs from 353 to 420 cm⁻¹.", "It's calculated as a metal, without LO–TO splitting, so if the real crystal has a gap, the top of each band of modes may be too low.", "The remaining notes are on the crystal's structure and ground state.", "The ground state's bands, in r²SCAN, touch or overlap only slightly, and that functional can close a real gap.", "Spin–orbit coupling takes the ground state's density of states at the Fermi level from 0.09 to 0.07 per eV per atom."]}, "run_times": {"this_property": ["Our DFT code, r²SCAN single point (15 atoms, 288 k-points): 24 s on 4 vCPUs (AMD EPYC).", "Our DFT code, r²SCAN single point, 56 runs: from 15 s (15 atoms, 288 k-points) to 70 s (30 atoms, 144 k-points) on 16 vCPUs (AMD EPYC), summing to 40 min.", "phonopy, phonon spectrum and thermal properties from given force constants (15 atoms): 2 s on 4 vCPUs (AMD EPYC).", "phonopy, phonon density of states from given force constants (15 atoms): 1 s on 4 vCPUs (AMD EPYC).", "phonopy, phonon dispersion from given force constants (15 atoms): 2 s on 4 vCPUs (AMD EPYC).", "Together these used 11 vCPU-hours."]}}